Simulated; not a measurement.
{"material": "amorphous SiO₂/largely crystalline HfO₂ with an oxide layer of 50% Gd and 50% Tm", "family": "dipole layers between amorphous silica and largely crystalline hafnia", "design": {"dopant": "Tm", "codopant": "Gd", "share": 50}, "added_cations_1e14_per_cm2": {"Gd": 3.63, "Tm": 3.63}, "method": "Learned potentials made this structure. NEP89 quenched the two films, and PET-MAD relaxed them, and then, with every mass set to 25 u, melted the middle of the stack at 5000 K, held it at 3200 K for 4.5 ps, cooled it to 1400 K in 9 ps and then to 100 K, and relaxed it. r²SCAN in VASP at 420 eV (PAW, Γ point, dipole correction) then relaxed it for up to 12 steps, towards 0.12 eV/Å. Atoms tagged 0 stayed where the potentials put them, and those tagged 2 moved as one body. A threshold shift is the vacuum step of a blank, which is the same stack with a layer of HfO₂, less this stack's. The learned potential is poor for open 4f shells, so it melted Y in place of Gd, and only the DFT relaxation tells the two apart. There Gd is trivalent, with its 4f electrons held in the core, so their levels are left out of the gap. The learned potential is poor for open 4f shells, so it melted Lu in place of Tm, and only the DFT relaxation tells the two apart. There Tm is trivalent, with its 4f electrons held in the core, so their levels are left out of the gap. Our DFT code has no PAW file of Eu, Gd or Yb with 4f in the core, so VASP calculated these cells. The undoped ones are our DFT code's.", "check_against_measurements": "This method missed its check: for six elements, differences between mean shifts were 0.32 V off, where 0.25 was allowed and predicting no change gives 0.44. That supports a large change's direction, and not its size. The other quantities are unchecked. Measured with Gd alone, in other stacks: about −0.35 V from a cap of unknown dose, though +0.11 V without the gate's silicon overlayer (Caraveo-Frescas et al., Applied Physics Letters, 2012). No measured shift was compared for Tm.", "limits": "There is no silicon channel, gate metal or fixed charge, and the layer was put at the interface by hand. The potentials have no explicit long-range electrostatics. PET-MAD's energies favour large dipoles more than r²SCAN's do, so it probably exaggerates differences between layers. The slab's free faces can set its gap. The melt's height is fixed by an assumed volume for each oxide, which the added thickness mostly repeats.", "note": "This is one small glass. Its step scatters from glass to glass by 0.6 to 1.2 V, depending on the layer, so only the mean of many is a prediction. A state's shares are of its weight inside VASP's PAW spheres, and another division would give other shares.", "caution": "Some of these results are doubtful; see the notes after them.", "zero_of_the_shifts": "The blank only adds HfO₂ to HfO₂, which should shift nothing, yet its vacuum step lies 0.26 ± 0.05 V from that of the stack with no layer, for an unknown cause. So the zero of these shifts is unsure by about that much, and those from the blank were mostly more negative than the measured ones.", "threshold_shift_of_all_cells_V": {"mean": -0.281, "standard_error": 0.082, "cells": 128, "mean_from_the_stack_with_no_layer": -0.016}, "r2SCAN": {"vacuum_step_hafnia_less_silica_eV": -0.872, "slab_gap_eV": 3.569, "highest_filled_state_shares": {"O": 0.83, "Si": 0.0, "Hf": 0.01, "Tm": 0.15, "Gd": 0.0}, "lowest_empty_state_shares": {"O": 0.22, "Si": 0.0, "Hf": 0.77, "Tm": 0.0, "Gd": 0.01}, "threshold_shift_V": -0.524, "largest_force_left_eV_per_angstrom": 0.152, "dopants": {"Gd": {"effective_coordination_number": 5.51, "oxygen_bond_angstrom": 2.305, "share_of_its_oxygens_on_Si": 0.21, "share_of_its_oxygens_on_Hf": 0.68}, "Tm": {"effective_coordination_number": 4.79, "oxygen_bond_angstrom": 2.179, "share_of_its_oxygens_on_Si": 0.35, "share_of_its_oxygens_on_Hf": 0.59}}, "Si_O_Si_bridges": 43, "oxygens_on_one_Si": 10, "O_O_bonds": 0}, "structure_from_the_learned_potentials": {"cell_angstrom": [10.5, 10.5, 29.0], "elements": "O O Si O Si O O O O O Si Si O O O O O O O Si O O Si O O O O O Si O O O O Si O Si O Si O O Si O O O Si O O O Si O Si Si Si Si Si O O O O O O O O O Si Si Si Si O Si O Si O O O Hf O O O O O O O Hf Hf O O O O O Hf Hf O O O O O O Hf Hf O O Hf O Hf O O Hf Hf O Hf Hf O O Hf O Hf O O Hf O O O O O O Hf O Hf O O Hf O O O Hf O Hf Hf O O Hf Hf O Tm O O Tm O Gd O O O Tm O Gd O O O O O Gd Gd Tm", "tags": "11101100100001111100010011001010101110101001101101000000001100000111111121221212111222211121221111211111122112211222122221212222112211121122211211111111111111111111", "positions_angstrom": [[6.819, 0.019, 14.795], [10.361, 4.757, 9.639], [2.393, 0.508, 9.462], [2.556, 7.418, 8.667], [6.127, 1.044, 15.812], [7.404, 8.739, 13.01], [2.048, 0.667, 7.84], [3.734, 3.728, 5.906], [1.499, 9.645, 9.773], [0.396, 8.59, 7.622], [4.088, 7.032, 8.316], [5.14, 9.681, 6.787], [4.251, 5.845, 7.229], [2.939, 10.472, 12.699], [4.163, 8.472, 11.439], [4.958, 5.276, 13.912], [0.159, 7.325, 9.904], [2.338, 3.835, 12.156], [7.866, 5.01, 7.517], [4.957, 4.532, 6.591], [5.914, 10.472, 7.989], [8.144, 0.017, 9.364], [1.022, 4.642, 8.48], [4.654, 8.32, 7.527], [6.56, 1.922, 10.482], [6.435, 8.744, 10.093], [7.579, 8.41, 7.818], [7.849, 2.363, 8.257], [9.323, 1.736, 12.23], [9.134, 9.117, 5.745], [0.209, 1.22, 12.824], [1.551, 3.405, 7.568], [6.929, 4.356, 9.842], [1.189, 8.236, 8.97], [5.801, 6.653, 11.95], [10.251, 5.968, 10.765], [6.819, 3.902, 12.293], [7.139, 3.821, 8.337], [6.438, 4.533, 16.685], [9.204, 5.132, 5.374], [2.787, 3.423, 10.657], [6.347, 9.361, 5.712], [3.873, 10.435, 6.114], [2.354, 4.615, 9.562], [5.457, 7.696, 10.8], [7.524, 7.031, 5.631], [4.476, 3.582, 10.828], [2.158, 2.013, 10.106], [2.306, 0.413, 6.256], [3.846, 0.178, 10.158], [7.704, 5.474, 5.969], [7.001, 9.549, 8.812], [0.225, 5.644, 5.762], [2.143, 3.384, 6.026], [7.676, 8.526, 6.192], [5.615, 3.677, 7.808], [6.231, 4.824, 5.562], [2.024, 1.841, 5.523], [4.849, 6.676, 9.669], [9.224, 1.964, 10.613], [0.423, 7.21, 5.306], [0.58, 5.734, 7.356], [1.295, 9.807, 5.59], [1.266, 4.502, 5.197], [0.193, 8.676, 6.031], [8.25, 4.595, 12.687], [6.106, 3.432, 10.902], [7.957, 1.574, 9.693], [8.813, 5.668, 11.552], [6.954, 10.251, 13.184], [6.986, 1.421, 17.143], [4.12, 10.114, 11.709], [9.165, 6.999, 21.968], [5.541, 6.888, 18.207], [7.415, 9.752, 23.742], [5.668, 8.463, 23.362], [2.842, 4.855, 18.773], [2.169, 4.479, 21.778], [2.879, 3.428, 15.249], [3.919, 2.069, 23.801], [8.135, 5.343, 14.161], [7.752, 8.248, 19.733], [5.638, 2.284, 14.919], [9.171, 3.22, 23.366], [0.417, 0.635, 22.268], [5.673, 4.471, 21.781], [0.421, 2.069, 23.795], [5.474, 9.629, 18.727], [7.589, 1.077, 19.987], [9.444, 10.258, 17.645], [9.166, 8.464, 23.36], [9.14, 6.701, 19.289], [3.912, 9.753, 23.736], [7.416, 7.311, 23.789], [10.361, 8.359, 19.217], [8.848, 3.5, 18.268], [3.982, 5.369, 16.658], [7.634, 5.491, 20.086], [7.417, 5.88, 22.262], [5.567, 1.335, 18.629], [3.877, 0.81, 20.026], [0.274, 0.472, 20.182], [5.722, 8.016, 19.772], [9.42, 3.136, 15.574], [8.382, 4.6, 16.384], [3.914, 7.313, 23.788], [3.917, 4.508, 23.734], [2.142, 6.608, 19.45], [9.065, 9.949, 19.537], [0.412, 9.754, 23.733], [3.915, 5.882, 22.262], [4.86, 4.038, 15.375], [1.474, 6.682, 17.51], [7.421, 2.067, 23.803], [3.918, 0.635, 22.274], [0.419, 4.51, 23.729], [2.034, 4.795, 16.794], [5.671, 9.722, 21.784], [2.168, 7.001, 21.964], [5.671, 3.217, 23.369], [2.17, 1.749, 21.98], [0.736, 6.067, 12.053], [5.667, 6.995, 21.972], [2.754, 8.538, 18.97], [2.164, 9.725, 21.778], [9.169, 4.474, 21.779], [2.17, 3.221, 23.364], [5.67, 1.746, 21.987], [2.198, 10.325, 19.674], [2.557, 9.466, 15.891], [9.168, 1.75, 21.982], [7.418, 0.632, 22.275], [0.339, 5.91, 20.126], [9.029, 6.194, 17.398], [0.752, 5.169, 15.136], [2.166, 8.465, 23.357], [1.055, 1.265, 15.321], [4.875, 4.91, 18.451], [0.416, 5.884, 22.256], [7.422, 4.508, 23.737], [9.161, 9.724, 21.782], [7.952, 3.401, 19.969], [0.728, 6.749, 13.966], [0.417, 7.314, 23.784], [2.83, 1.528, 16.567], [2.563, 7.1, 13.776], [4.115, 6.393, 20.186], [4.425, 8.688, 16.796], [4.798, 0.395, 16.594], [0.766, 8.818, 17.043], [1.605, 0.391, 17.91], [0.182, 8.458, 14.804], [8.057, 0.86, 12.68], [6.58, 7.042, 13.925], [5.542, 7.928, 15.362], [3.606, 5.865, 12.409], [4.379, 2.757, 17.665], [5.554, 0.051, 12.354], [6.112, 3.308, 19.34], [1.324, 3.075, 17.385], [9.323, 3.34, 12.789], [10.095, 1.803, 17.127], [0.866, 3.065, 14.076], [1.461, 10.098, 14.076]]}, "structure_after_r2SCAN": {"cell_angstrom": [10.5, 10.5, 29.0], "elements": "O O Si O Si O O O O O Si Si O O O O O O O Si O O Si O O O O O Si O O O O Si O Si O Si O O Si O O O Si O O O Si O Si Si Si Si Si O O O O O O O O O Si Si Si Si O Si O Si O O O Hf O O O O O O O Hf Hf O O O O O Hf Hf O O O O O O Hf Hf O O Hf O Hf O O Hf Hf O Hf Hf O O Hf O Hf O O Hf O O O O O O Hf O Hf O O Hf O O O Hf O Hf Hf O O Hf Hf O Tm O O Tm O Gd O O O Tm O Gd O O O O O Gd Gd Tm", "tags": "11101100100001111100010011001010101110101001101101000000001100000111111121221212111222211121221111211111122112211222122221212222112211121122211211111111111111111111", "positions_angstrom": [[6.925, 0.085, 14.691], [10.356, 4.742, 9.622], [2.414, 0.498, 9.451], [2.556, 7.418, 8.667], [6.165, 1.106, 15.66], [7.504, 8.745, 12.935], [2.048, 0.667, 7.84], [3.734, 3.728, 5.906], [1.509, 9.642, 9.774], [0.396, 8.59, 7.622], [4.088, 7.032, 8.316], [5.14, 9.681, 6.787], [4.251, 5.845, 7.229], [2.984, 10.514, 12.598], [4.189, 8.448, 11.42], [5.013, 5.329, 13.856], [0.164, 7.322, 9.893], [2.358, 3.852, 12.115], [7.866, 5.01, 7.517], [4.957, 4.532, 6.591], [5.914, 10.472, 7.989], [8.154, 0.01, 9.354], [1.022, 4.642, 8.48], [4.654, 8.32, 7.527], [6.577, 1.924, 10.473], [6.441, 8.745, 10.082], [7.579, 8.41, 7.818], [7.849, 2.363, 8.257], [9.362, 1.763, 12.118], [9.134, 9.117, 5.745], [0.263, 1.256, 12.668], [1.551, 3.405, 7.568], [6.933, 4.361, 9.835], [1.189, 8.236, 8.97], [5.888, 6.654, 11.908], [10.228, 5.964, 10.728], [6.818, 3.914, 12.281], [7.139, 3.821, 8.337], [6.504, 4.659, 16.512], [9.204, 5.132, 5.374], [2.813, 3.426, 10.625], [6.347, 9.361, 5.712], [3.873, 10.435, 6.114], [2.359, 4.626, 9.546], [5.489, 7.68, 10.777], [7.524, 7.031, 5.631], [4.492, 3.582, 10.8], [2.207, 2.006, 10.086], [2.306, 0.413, 6.256], [3.888, 0.135, 10.087], [7.704, 5.474, 5.969], [7.001, 9.549, 8.812], [0.225, 5.644, 5.762], [2.143, 3.384, 6.026], [7.676, 8.526, 6.192], [5.615, 3.677, 7.808], [6.231, 4.824, 5.562], [2.024, 1.841, 5.523], [4.856, 6.661, 9.659], [9.27, 1.998, 10.507], [0.423, 7.21, 5.306], [0.58, 5.734, 7.356], [1.295, 9.807, 5.59], [1.266, 4.502, 5.197], [0.193, 8.676, 6.031], [8.257, 4.615, 12.613], [6.117, 3.431, 10.894], [7.965, 1.567, 9.672], [8.774, 5.69, 11.468], [7.029, 10.252, 13.093], [6.995, 1.514, 17.005], [4.176, 10.1, 11.647], [9.124, 7.164, 21.725], [5.538, 7.028, 18.008], [7.374, 9.917, 23.499], [5.627, 8.628, 23.119], [2.861, 4.962, 18.605], [2.128, 4.644, 21.536], [2.912, 3.531, 15.105], [3.878, 2.234, 23.558], [8.213, 5.391, 14.073], [7.725, 8.379, 19.524], [5.672, 2.337, 14.749], [9.13, 3.386, 23.124], [0.376, 0.8, 22.025], [5.632, 4.636, 21.539], [0.38, 2.234, 23.552], [5.452, 9.762, 18.56], [7.544, 1.217, 19.787], [9.401, 10.327, 17.454], [9.125, 8.629, 23.118], [9.108, 6.842, 19.093], [3.871, 9.918, 23.493], [7.375, 7.477, 23.546], [10.31, 8.486, 19.061], [8.866, 3.669, 18.126], [4.02, 5.466, 16.509], [7.588, 5.64, 19.866], [7.376, 6.045, 22.019], [5.581, 1.473, 18.466], [3.83, 0.96, 19.794], [0.227, 0.623, 19.952], [5.71, 8.153, 19.572], [9.416, 3.223, 15.438], [8.441, 4.714, 16.23], [3.873, 7.479, 23.545], [3.876, 4.674, 23.491], [2.122, 6.715, 19.245], [9.025, 10.056, 19.334], [0.372, 9.92, 23.49], [3.874, 6.047, 22.019], [4.909, 4.066, 15.299], [1.494, 6.768, 17.33], [7.38, 2.232, 23.56], [3.877, 0.8, 22.031], [0.378, 4.675, 23.487], [2.081, 4.879, 16.641], [5.63, 9.887, 21.541], [2.127, 7.167, 21.721], [5.63, 3.382, 23.126], [2.129, 1.914, 21.737], [0.695, 6.021, 12.031], [5.626, 7.161, 21.729], [2.674, 8.665, 18.788], [2.124, 9.89, 21.535], [9.128, 4.639, 21.536], [2.129, 3.386, 23.121], [5.629, 1.911, 21.744], [2.157, 10.462, 19.463], [2.53, 9.599, 15.719], [9.127, 1.915, 21.74], [7.378, 0.798, 22.032], [0.307, 6.052, 19.909], [9.014, 6.377, 17.202], [0.701, 5.247, 15.082], [2.125, 8.631, 23.115], [1.05, 1.348, 15.16], [4.886, 5.061, 18.29], [0.375, 6.049, 22.014], [7.381, 4.673, 23.494], [9.12, 9.89, 21.539], [7.935, 3.56, 19.789], [0.684, 6.788, 13.886], [0.376, 7.479, 23.541], [2.843, 1.593, 16.369], [2.522, 7.105, 13.736], [4.094, 6.556, 19.968], [4.365, 8.794, 16.618], [4.815, 0.476, 16.407], [0.713, 8.913, 16.872], [1.57, 0.51, 17.712], [0.15, 8.519, 14.643], [8.113, 0.858, 12.543], [6.613, 7.081, 13.888], [5.426, 8.129, 15.093], [3.63, 5.896, 12.363], [4.432, 2.883, 17.422], [5.616, 0.017, 12.276], [6.113, 3.449, 19.137], [1.361, 3.176, 17.212], [9.322, 3.358, 12.678], [10.102, 1.903, 17.015], [0.891, 3.167, 13.94], [1.421, 10.171, 13.898]]}, "notes_on_the_results": {"known_limit": "Where our DFT code holds a lanthanide's 4f shell in the core, it uses pslibrary's PAW files with an added f projector. That projector was set by agreement with VASP, so a repeat in VASP isn't wholly independent. "}, "run_times": ["melt and quench of 2 cells with the learned potential PET-MAD, 64 runs (164 atoms): 3,252 to 5,712 s each on 4 vCPUs (AMD EPYC, Intel Xeon).", "r²SCAN relaxation in VASP, 128 runs (164 atoms): 1,380 to 11,804 s each on 16 vCPUs (AMD EPYC, Intel Xeon).", "HSE06 single point in VASP, 4 runs (164 atoms): 1,364 to 2,276 s each on 16 vCPUs (AMD EPYC)."]}